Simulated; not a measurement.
{"formula": "KMnF3", "space_group": "Pm-3m", "property": "the elastic constants, and the bulk, shear and Young's moduli, in a hybrid", "method": {"name": "small strains in a hybrid, starting from the crystal as relaxed in HSEsol", "program": "dft", "run_in": "HSEsol", "as_run": ["The DFT code strained the relaxed crystal in HSEsol. Its stresses aren't corrected for its coarse k-mesh, since r²SCAN may not hold this insulator's state."], "in_general": "The crystal is strained slightly along each independent direction, in the hybrid that relaxed it and its own magnetic order. Each cell's atoms are relaxed on a coarse k-mesh, and r²SCAN's change of stress on a fine one corrects for that, except in a magnetic or correlated insulator, or where a strain nearly closes r²SCAN's gap. The moduli are Hill's means at 0 K. The DFT code relaxes the crystal and each strained cell's atoms, and gives the stresses. Our own scripts combine them and fit the constants."}, "caution": "Some of these results are doubtful; see the notes after them.", "structure": {"cell": {"a": 4.154}, "sites": [["K", "1a", 0, 0, 0], ["Mn", "1b", 0.5, 0.5, 0.5], ["F", "3c", 0, 0.5, 0.5]], "relaxed_in": "HSEsol", "starting_structure": "a measured one from the Crystallography Open Database"}, "values": {"bulk_modulus_in_GPa": 72, "shear_modulus_in_GPa": 32, "Young's_modulus_in_GPa": 84}, "notes_on_the_results": {"notes": ["The DFT code strained the relaxed crystal in HSEsol. Its stresses aren't corrected for its coarse k-mesh, since r²SCAN may not hold this insulator's state.", "Elastic constants in GPa (atoms relaxed under strains of about 1%): C₁₁ = 132, C₁₂ = 42.5, C₄₄ = 25.4.", "A polycrystal, by Hill's mean: bulk modulus 72.5 GPa, shear modulus 32.0 GPa, Young's modulus 83.8 GPa, Poisson's ratio 0.31."]}, "run_times": {"this_calculation": ["HSEsol relaxation in a fixed cell for the elastic constants, 3 runs (10 atoms, 3×3×3 k-mesh, spin-polarised, 1 step): 19 to 28 s each on 16 vCPUs, summing to 73 s."]}}